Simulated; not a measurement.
{"formula": "Li2NpZrO6", "space_group": "R3", "property": "band gap", "method": {"name": "HSE06, without phonons or spin–orbit coupling", "program": "dft", "known_error": "We have no test on such magnets, and in our tests on four magnetic dioxides of actinides HSE06 missed the measured gap by 0.3 eV on average."}, "notes": ["Whether the gap is direct is judged in the zone of the magnetic cell, which is twice as large as the crystal's primitive cell and folds its bands.", "Spin–orbit coupling, which is left out, splits a partly filled f shell, and may change this gap markedly.", "The remaining notes are on the crystal's structure and ground state.", "A partly filled 5f shell has several states in r²SCAN, and a calculation can end in one that is up to 0.1 eV per atom above the lowest, with another gap and another ranking of the magnetic orders.", "The ground state's moments on neptunium are the spins alone, without the orbital moments that spin–orbit coupling brings. The real moments on neptunium, and their order, may be quite different, or they may vanish.", "r²SCAN puts the filled 5f levels of neptunium too high and the empty ones too low, so the real gap may be much wider than r²SCAN's, as it was by 1.5 to 2 eV in our tests of three dioxides.", "r²SCAN can choose the wrong magnetic order, or give one to a crystal that really has none."], "values": {"band_gap_eV": 3.91, "gap_type": "indirect, but nearly direct", "least_direct_gap_eV": 3.92, "band_gap_with_spin_orbit_eV": null}, "structure": {"cell": {"a": 5.301, "c": 14.405}, "sites": [["Li", "3a", 0, 0, 0], ["Li", "3a", 0, 0, 0.4907], ["Np", "3a", 0, 0, 0.7128], ["Zr", "3a", 0, 0, 0.2154], ["O", "9b", 0.0336, 0.3431, 0.7897], ["O", "9b", 0.0335, 0.6856, 0.2918]], "relaxed_in": "r²SCAN", "starting_structure": "a calculated one from the Alexandria database"}, "ground_state": {"method": "r²SCAN", "program": "dft", "energy_above_hull_meV_per_atom": 53, "band_gap_eV": 2.1, "band_gap_with_spin_orbit_eV": 1.81, "magnetic_order": "antiferromagnetic"}, "notes_on_the_results": {"notes": ["HSE06 with spin–orbit coupling isn't set up here for magnets. The change that the coupling makes in r²SCAN would leave a gap of 3.62 eV, but what it does to this partly filled shell there needn't hold in HSE06."]}, "run_times": {"this_property": ["HSE06 single point with band energies, 2 runs (20 atoms, 32 k-points, bands at 1 k-point, spin-polarised): 84 s to 2.5 min each on 16 vCPUs.", "PBEsol+U single point, 2 runs (20 atoms, 16 k-points, spin-polarised): 19 to 20 s each on 4 vCPUs (Intel Xeon).", "PBEsol+U search for the lowest filling of the orbitals (20 atoms, 16 k-points, spin-polarised, light settings): 45 s on 4 vCPUs (Intel Xeon).", "Together these used 67 vCPU-minutes."]}}